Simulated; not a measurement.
{"formula": "BaZnSi3O8", "space_group": "P-1", "property": "relaxed structure and formation energy", "method": {"name": "r²SCAN", "program": "dft", "known_error": "On oxides and halides in our tests, it missed measured formation enthalpies by 0.07 eV per atom and volumes by 1% on average. Its competing phases and elements may have used any of our builds. Put on one zero, their energies agreed within 0.13 meV per atom in nine of ten, but about one magnetic run in fifty ended in another state."}, "notes": ["A learned potential took the relaxation's first steps, and DFT finished it. No distortion of lower symmetry was looked for, except any that an order of spins or orbitals brings, so the crystal may be unstable against one.", "The hull is built from a list of measured and predicted phases of these elements, in the same method. Most of those were relaxed by a learned potential and then loosely by DFT, which in a few left the potential's cell as it was.", "A label such as Si1 counts that element's sites, in the structure's order.", "The formation energy is relative to bcc Ba, hcp Zn, diamond Si and O₂ molecules.", "Our list of phases has no other structure of this formula, so none was compared.", "The gap in r²SCAN is typically 20 to 30% too narrow, by our tests."], "structure": {"cell": {"a": 7.306, "b": 7.583, "c": 8.189, "alpha": 113.33, "beta": 103.96, "gamma": 102.53}, "sites": [["Ba", "2i", 0.1301, 0.2878, 0.2592], ["Zn", "2i", 0.2136, 0.8201, 0.2044], ["Si", "2i", 0.2491, 0.1846, 0.8364], ["Si", "2i", 0.3314, 0.5842, 0.8291], ["Si", "2i", 0.366, 0.8063, 0.5907], ["O", "2i", 0.0424, 0.1288, 0.8703], ["O", "2i", 0.1993, 0.6743, 0.9442], ["O", "2i", 0.2553, 0.6948, 0.3632], ["O", "2i", 0.2701, 0.3357, 0.7408], ["O", "2i", 0.2688, 0.9724, 0.6996], ["O", "2i", 0.29, 0.6122, 0.6365], ["O", "2i", 0.3942, 0.1037, 0.3266], ["O", "2i", 0.4261, 0.3061, 0.0499]], "relaxed_in": "r²SCAN", "before_relaxation": {"source": "a guess, made by putting other elements into another crystal's structure, and relaxing or resizing it with learned potentials", "space_group": "P-1", "cell": {"a": 7.318, "b": 7.57, "c": 8.206, "alpha": 113.27, "beta": 104.17, "gamma": 102.22}, "sites": [["Ba", "2i", 0.1326, 0.2892, 0.2589], ["Zn", "2i", 0.2134, 0.8214, 0.2045], ["Si", "2i", 0.2491, 0.1853, 0.8358], ["Si", "2i", 0.3326, 0.588, 0.8304], ["Si", "2i", 0.3672, 0.8073, 0.5896], ["O", "2i", 0.0423, 0.1274, 0.8679], ["O", "2i", 0.2014, 0.6807, 0.9449], ["O", "2i", 0.258, 0.6952, 0.3624], ["O", "2i", 0.2695, 0.3397, 0.7437], ["O", "2i", 0.272, 0.9761, 0.6971], ["O", "2i", 0.2908, 0.6143, 0.6369], ["O", "2i", 0.3935, 0.1048, 0.328], ["O", "2i", 0.4252, 0.3042, 0.0493]]}}, "values": {"formation_energy_eV_per_atom": -2.914, "energy_above_hull_meV_per_atom": 0, "cohesive_energy_eV_per_atom": 6.01, "band_gap_eV": 4.8, "gap_is_direct": false, "least_direct_gap_eV": 4.82, "density_g_per_cm3": 3.64, "volume_Å3_per_atom": 14.56, "magnetic_order": "none", "dimensions_of_bonding": 3, "is_polar": false, "nearest_neighbours_Å": {"Si–O": 1.58, "Zn–O": 1.9, "Ba–O": 2.69}, "neighbours": {"Ba": "8 O at 2.69 to 3.32 Å [1 more O at 3.53 Å]", "Zn": "4 O at 1.90 to 1.99 Å [ZnO₄ tetrahedron, angles 94 to 121°]", "Si1, Si2 and Si3": "4 O at 1.58 to 1.67 Å [SiO₄ tetrahedron, angles 101 to 117°]", "O1": "1 Si at 1.60 Å, 1 Zn at 1.99 Å (Si–O–Zn 134°) and 2 Ba at 2.77 Å", "O2, O3 and O7": "1 Si at 1.58 to 1.60 Å, 1 Zn at 1.90 to 1.95 Å (Si–O–Zn 127 to 140°) and 1 Ba at 2.69 to 2.72 Å", "O4": "2 Si at 1.63 Å (133° apart)", "O5 and O8": "2 Si at 1.62 to 1.64 Å (145 to 161° apart) and 1 Ba at 3.08 to 3.32 Å", "O6": "2 Si at 1.64 and 1.67 Å (135° apart) and 1 Ba at 2.82 Å"}, "shortest_distances_of_other_pairs_Å": {"Si–Si": 2.99, "Zn–Si": 3.14, "Ba–Si": 3.49, "Ba–Zn": 3.6}, "lowest_mixture_of_other_formulas": [{"formula": "BaZn2Si2O7", "space_group": "Cmcm", "share_of_atoms": 0.462, "formation_energy_eV_per_atom": -2.682, "structure_is_from": "the Materials Project"}, {"formula": "BaSi2O5", "space_group": "Pnma", "share_of_atoms": 0.308, "formation_energy_eV_per_atom": -3.175, "structure_is_from": "the Materials Project"}, {"formula": "SiO2", "space_group": "P3_221", "share_of_atoms": 0.231, "formation_energy_eV_per_atom": -3.021, "structure_is_from": "the Materials Project"}], "energy_above_that_mixture_meV_per_atom": -2}, "notes_on_the_results": {"notes": ["Through its 8 O, Ba shares edges with 1 Ba, 2 Zn and 3 Si, and corners with 1 Zn and 5 Si. Through its 4 O, Zn shares edges with 2 Ba, and corners with 1 Ba and 4 Si. Through its 4 O, Si1 shares edges with 2 Ba, and corners with 1 Zn and 3 Si (Si–O–Si 133 to 161°). Through its 4 O, Si2 shares corners with 3 Ba, 1 Zn and 3 Si (Si–O–Si 133 to 145°). Through its 4 O, Si3 shares an edge with 1 Ba, and corners with 2 Ba, 2 Zn and 2 Si (Si–O–Si 135 to 161°).", "The relaxed crystal is itself among the listed phases, one built by analogy with a form of CaZnSi₃O₈.", "No moments survive from a start with parallel spins.", "The band gap is indirect, from the zone-boundary point k = (0, 0.5, −0.5) to Γ. The least direct gap lies at Γ. Here k is in the reciprocal axes of the conventional cell."]}, "run_times": {"relaxation_and_ground_state": ["The learned potential PET-MAD, first guess at the structure, which DFT may not use (26 atoms): 17 s on 4 vCPUs (AMD EPYC).", "r²SCAN single point, 2 runs (26 atoms): 10 s (36 k-points, spin-polarised) and 17 s (120 k-points) on 16 vCPUs (AMD EPYC).", "r²SCAN relaxation (26 atoms, 36 k-points, 6 steps): 13 s on 16 vCPUs (AMD EPYC).", "r²SCAN single point with band energies, 2 runs (26 atoms, 36 k-points): 11 s (bands at 37 k-points) and 19 s (bands at 125 k-points) on 16 vCPUs (AMD EPYC).", "Together these used 20 vCPU-minutes."]}}